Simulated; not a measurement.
{"formula": "Sr2GeO4", "space_group": "P2_1/c", "property": "relaxed structure and formation energy", "method": {"name": "r²SCAN", "program": "dft", "known_error": "On oxides and halides in our tests, it missed measured formation enthalpies by 0.07 eV per atom and volumes by 1% on average. Its competing phases and elements may have used one too. Put on one zero, their energies agreed within 0.13 meV per atom in nine of ten, but about one magnetic run in fifty ended in another state."}, "notes": ["A learned potential took the relaxation's first steps, and DFT finished it. No distortion of lower symmetry was looked for, except any that an order of spins or orbitals brings, so the crystal may be unstable against one.", "The hull is built from a list of measured and predicted phases of these elements, in the same method. Most of those were relaxed by a learned potential and then loosely by DFT, which in a few left the potential's cell as it was.", "A label such as Sr1 counts that element's sites, in the structure's order.", "The formation energy is relative to fcc Sr (ferromagnetic in r²SCAN, unlike the real metal; the moments lower that metal by about 8 meV per Sr atom), diamond Ge and O₂ molecules.", "The gap in r²SCAN is typically 20 to 30% too narrow, by our tests."], "values": {"formation_energy_eV_per_atom": -2.745, "energy_above_hull_meV_per_atom": 0, "cohesive_energy_eV_per_atom": 5.44, "band_gap_eV": 4.5, "gap_is_direct": true, "least_direct_gap_eV": 4.5, "density_g_per_cm3": 4.96, "volume_Å3_per_atom": 14.9, "magnetic_order": "none", "dimensions_of_bonding": 3, "is_polar": false, "nearest_neighbours_Å": {"Ge–O": 1.73, "Sr–O": 2.38}, "neighbours": {"Sr1": "8 O at 2.53 to 2.79 Å", "Sr2": "7 O at 2.38 to 3.07 Å [1 more O at 3.32 Å]", "Ge": "4 O at 1.73 to 1.78 Å [GeO₄ tetrahedron, angles 102 to 112°]", "O1 and O2": "1 Ge at 1.77 to 1.78 Å and 4 Sr at 2.53 to 2.80 Å", "O3": "1 Ge at 1.73 Å and 3 Sr (1 at 2.38, 1 at 2.59 and 1 at 2.78 Å)", "O4": "1 Ge at 1.76 Å and 4 Sr (3 at 2.54 to 2.66 and 1 at 3.07 Å)"}, "shortest_distances_of_other_pairs_Å": {"Sr–Ge": 3.16, "Sr–Sr": 3.69}, "lowest_mixture_of_other_formulas": [{"formula": "Sr3GeO5", "space_group": "P4/ncc", "share_of_atoms": 0.643, "formation_energy_eV_per_atom": -2.791, "structure_is_from": "the Materials Project"}, {"formula": "SrGeO3", "space_group": "P-1", "share_of_atoms": 0.357, "formation_energy_eV_per_atom": -2.521, "structure_is_from": "the Materials Project"}], "energy_above_that_mixture_meV_per_atom": -51}, "structure": {"cell": {"a": 5.843, "b": 7.218, "c": 11.095, "beta": 116.92}, "sites": [["Sr", "4e", 0.0193, 0.0028, 0.3002], ["Sr", "4e", 0.2994, 0.6535, 0.571], ["Ge", "4e", 0.347, 0.217, 0.5821], ["O", "4e", 0.1437, 0.1693, 0.1379], ["O", "4e", 0.2653, 0.1709, 0.9253], ["O", "4e", 0.2754, 0.5176, 0.061], ["O", "4e", 0.3268, 0.7472, 0.3081]], "relaxed_in": "r²SCAN", "before_relaxation": {"source": "a calculated one from the Materials Project", "space_group": "P2_1/c", "cell": {"a": 5.849, "b": 7.226, "c": 11.11, "beta": 116.97}, "sites": [["Sr", "4e", 0.0196, 0.003, 0.3003], ["Sr", "4e", 0.2995, 0.653, 0.571], ["Ge", "4e", 0.3472, 0.2167, 0.5825], ["O", "4e", 0.1438, 0.1704, 0.1387], ["O", "4e", 0.2645, 0.1699, 0.9257], ["O", "4e", 0.2762, 0.5181, 0.0609], ["O", "4e", 0.3263, 0.7474, 0.3075]]}}, "notes_on_the_results": {"notes": ["Through its 8 O, Sr1 shares faces with 4 Sr, edges with 3 Sr and 2 Ge, and corners with 4 Sr and 4 Ge. Through its 7 O, Sr2 shares faces with 2 Sr, edges with 4 Sr and 2 Ge, and corners with 6 Sr and 3 Ge. Through its 4 O, Ge shares edges with 4 Sr, and corners with 7 Sr.", "Another structure of this formula, one from the Materials Project in space group Pna2_1, lies 1 meV per atom below the crystal, which counts as a tie, and has nearly the same volume.", "The relaxed crystal is itself among the listed phases, one from the Materials Project, and the Materials Project or the COD lists a sample in its space group.", "No moments survive from a start with parallel spins.", "The band gap is direct, at Γ."]}, "run_times": {"relaxation_and_ground_state": ["r²SCAN single point (28 atoms, 24 k-points, spin-polarised): 12 s on 16 vCPUs (Intel Xeon).", "r²SCAN single point (28 atoms, 90 k-points): 33 s on 4 vCPUs (Intel Xeon 6975P-C).", "r²SCAN relaxation (28 atoms, 24 k-points, 5 steps): 9 s on 16 vCPUs (AMD EPYC).", "r²SCAN single point with band energies, 2 runs (28 atoms, 24 k-points): 23 s (bands at 16 k-points) and 55 s (bands at 80 k-points) on 4 vCPUs (Intel Xeon 6975P-C).", "Together these used 13 vCPU-minutes."]}}